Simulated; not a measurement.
{"formula": "WMo6Cr", "space_group": "P4/mmm", "property": "orbital make-up of the electronic states", "method": {"name": "r²SCAN, with Löwdin's projections of the states", "program": "our DFT code", "known_error": "In our tests on 61 crystals, our DFT code and VASP agreed within 0.05 eV on a centre and 1 point on a share nine times in ten, but another choice of orbitals often changes a share by 10 to 60% of itself, and typically moves a centre by 0.1 eV, or by 0.3 for an early metal's d and 0.7 for a metal's p."}, "notes": ["Our DFT code projects the states on free atoms' orbitals, made orthogonal by Löwdin's method, and our own script averages over energy, so counts and shares are approximate.", "A shell's centre is the mean energy of the middle 80% of its filled states, over all its element's atoms, and its marks are the means around their 10% and 90% points. Its count includes its share of the bonds, so a formally empty shell has one too.", "Energies are from the Fermi level, and states are counted down to −17 eV. A shell may have gaps between its marks, so its centre is a mean and needn't be a level. Weight in a distant band can pull a mark far out, and the centre too.", "Densities of states are of both spins, and are converged to about 5%, except beside narrow peaks and in dips. Those at the Fermi level are averaged over about 0.1 eV, so beside a steep edge they take in its tail.", "The rest of the states lies in shells that aren't named, such as most elements' outer s, or in no orbital, as between the atoms. Most metals' empty p shells aren't projected on, so their neighbours' counts and shares take in part of that weight.", "These states are calculated without spin–orbit coupling, which would split W 5d.", "The remaining notes are on the crystal's structure and ground state.", "r²SCAN puts the magnetic metals Cr, Fe and Co too low in energy beside many of their compounds, so one that has been made can seem unstable, most of all where that element is among its competing phases.", "r²SCAN can give a metal moments that are too large, or that the real one lacks, and can choose the wrong order."], "values": {"filled_shells": {"W 5d": {"electrons_per_atom": 4.8, "centre_eV": -3.07, "lower_mark_eV": -4.9, "upper_mark_eV": -1.1}, "Mo 4d": {"electrons_per_atom": 5.2, "centre_eV": -2.96, "lower_mark_eV": -4.8, "upper_mark_eV": -1.1}, "Cr 3d": {"electrons_per_atom": 5.0, "centre_eV": -2.24, "lower_mark_eV": -4.1, "upper_mark_eV": -0.8}}, "states_at_the_fermi_level_per_eV_per_atom": 0.51, "mean_states_per_eV_per_atom_in_ranges_from_the_fermi_level": {"−1.5 to 0 eV": 0.66, "−0.3 to 0 eV": 0.44, "0 to 0.3 eV": 0.54, "0 to 1.5 eV": 0.98}, "shares_at_the_fermi_level_percent": {"Mo 4d": 66, "Cr 3d": 14, "W 5d": 7, "the rest": 14}, "states_at_the_fermi_level_per_eV_per_atom_of_its_element": {"W 5d": 0.27, "Mo 4d": 0.44, "Cr 3d": 0.57}}, "structure": {"cell": {"a": 4.421, "c": 6.245}, "sites": [["W", "1a", 0, 0, 0], ["Mo", "1b", 0, 0, 0.5], ["Mo", "1c", 0.5, 0.5, 0], ["Mo", "4i", 0, 0.5, 0.2528], ["Cr", "1d", 0.5, 0.5, 0.5]], "relaxed_in": "r²SCAN", "starting_structure": "a calculated one from the Open Quantum Materials Database"}, "ground_state": {"method": "r²SCAN", "program": "our DFT code", "energy_above_hull_meV_per_atom": 70, "magnetic_order": "ferromagnetic"}, "notes_on_the_results": {"notes": ["Within 1.5 eV of the Fermi level the density of states, per eV and atom and averaged over about 0.1 eV, is highest (1.31) at the lower end of that range. Within 1.5 eV of the Fermi level it is lowest (0.43) at −0.15 eV."]}, "run_times": {"this_property": ["Our DFT code, r²SCAN single point with density of states (8 atoms, 384 k-points, 2,475-point k-mesh for the density of states, spin-polarised): 39 s on 16 vCPUs (AMD EPYC)."]}}